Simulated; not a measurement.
{"formula": "TaRuRhPt", "space_group": "Pmmm", "property": "plasma frequency and Fermi velocity", "method": {"name": "r²SCAN", "program": "The DFT code and BoltzTraP2 26.3.1", "known_error": "In our tests on 28 metals, its plasma frequencies missed the measured ones by 13% in the median and were mostly too high, most of all in the magnets Fe and FeSn, at 1.7 and 2.6 times the measured."}, "notes": ["BoltzTraP2 interpolated the bands from 546 irreducible k-points. The sums over the Fermi surface are at 300 K, without spin–orbit coupling. The plasma frequency is Drude's, unscreened. All electrons are taken to have one mean free path λ, which isn't calculated. Correlations that make electrons heavier are left out."], "values": {"plasma_frequency_eV": 5.26, "rms_fermi_velocity_1e5_m_per_s": 6.03, "resistivity_times_mean_free_path_1e-16_ohm_m2": 11.3, "lowest_plasma_frequency_eV": 4.81, "highest_plasma_frequency_eV": 5.86, "resistivity_times_mean_free_path_along_best_axis_1e-16_ohm_m2": 9.09, "resistivity_times_mean_free_path_along_worst_axis_1e-16_ohm_m2": 13.4}, "structure": {"cell": {"a": 3.814, "b": 3.881, "c": 3.983}, "sites": [["Ta", "1a", 0, 0, 0], ["Ru", "1f", 0.5, 0.5, 0], ["Rh", "1d", 0.5, 0, 0.5], ["Pt", "1g", 0, 0.5, 0.5]], "relaxed_in": "r²SCAN", "starting_structure": "a calculated one from the Alexandria database"}, "ground_state": {"method": "r²SCAN", "program": "dft", "energy_above_hull_meV_per_atom": 0, "magnetic_order": "none"}, "notes_on_the_results": {"notes": ["The plasma frequency is 5.86 eV along c, 5.06 along b and 4.81 along a, with a root mean square of 5.26. On their own k-mesh, these sums have 0.43 states per eV and atom at the Fermi level.", "The resistivity times λ is 9.09 × 10⁻¹⁶ Ω m² along c, 12.3 along b and 13.4 along a, with a harmonic mean of 11.3."]}, "run_times": {"this_property": ["r²SCAN single point with band energies, 3 runs (4 atoms, 686 k-points): from 11 s (bands at 219 k-points) to 15 s (bands at 320 k-points) on 4 vCPUs (AMD EPYC), summing to 39 s.", "BoltzTraP2, band interpolation and Boltzmann transport, 2 runs (4 atoms, 5 bands): 11 s (219 irreducible k-points) and 12 s (546 irreducible k-points) on 4 vCPUs (AMD EPYC).", "Together these used 4.1 vCPU-minutes."]}}